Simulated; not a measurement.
{"formula": "Ba2AuSb2", "space_group": "C2/m", "property": "optical response and colour of a metal", "method": {"name": "r²SCAN+rVV10", "program": "dft", "known_error": "In our tests on 21 metals, its reflectance near 633 nm missed the measured one by 4 percentage points in the median, but by 19 to 28 in copper, TiN and AuAl₂, and in an earlier test by 38 in VN."}, "notes": ["The spectrum is that of independent particles, without local fields or spin–orbit coupling. The free electrons' damping isn't calculated, but taken as 0.1 eV. The transitions between bands are smeared by 0.1 eV, and their lifetimes, which would smooth peaks and dips, are left out.", "A reflectance is a flat surface's at normal incidence, and the colour is that of its mirror reflection in daylight. They and ε are means over polarisations. The film is free-standing and has that mean ε, and the sunlight is AM1.5G. The sphere is far smaller than the wavelength, and a value for a range is a mean over photon energy.", "r²SCAN+rVV10 puts the filled d bands of Au too high, so any transitions from them begin too low, in a true metal by some tenths of an eV."], "caution": "Some of these results are doubtful; see the notes after them.", "values": {"unscreened_plasma_energy_of_free_electrons_eV": null, "polarisation_of_plasmon_and_onset": "none, as they are those of the mean ε", "lowest_plasmon_eV": null, "interband_onset_eV": null, "reflectance_percent": {"450 nm": 42, "550 nm": 41, "633 nm": 44, "650 nm": 44}, "permittivity_at_633_nm": {"ε1": 9.1, "ε2": 16}, "interband_ε2": {"0.5 eV": 3.2, "0.75 eV": 3.4, "1 eV": 4.0, "1.25 eV": 9.2, "1.5 eV": 13, "2 eV": 16, "3 eV": 9.6, "5 eV": 7.4}, "colour_CIELAB": {"L*": 71, "a*": 1, "b*": 0, "C*": 1}, "sunlight_absorbed_by_an_opaque_piece_percent": 59, "daylight_through_a_10_nm_film_percent": 30, "width_of_hyperbolic_range_eV": 0.0, "absorption_of_a_small_sphere_in_water_um2_per_um3": {"400 to 700 nm": 14, "700 to 1350 nm": 2.9}, "mean_interband_ε2_from_800_to_2500_nm": 6.4}, "structure": {"cell": {"a": 12.523, "b": 4.759, "c": 12.289, "beta": 111.08}, "sites": [["Ba", "4i", 0.0771, 0, 0.4012], ["Ba", "4i", 0.308, 0, 0.8537], ["Au", "4i", 0.4236, 0, 0.1838], ["Sb", "4i", 0.0544, 0, 0.9151], ["Sb", "4i", 0.3392, 0, 0.3603]], "relaxed_in": "r²SCAN+rVV10", "starting_structure": "a calculated one from the Alexandria database"}, "ground_state": {"method": "r²SCAN+rVV10", "program": "dft", "energy_above_hull_meV_per_atom": 52, "magnetic_order": "none"}, "notes_on_the_results": {"notes": ["In this method it is a semimetal, whose few free carriers depend on how the Fermi level is smeared. Their plasma energy comes out about 0.9 eV (1.2 along b, 0.7 at 17° from c and 0.4 at 38° from a), which is too rough to count as a value, and the plasmon gets none either.", "Up to 8 eV, the mean ε₂ of the transitions between bands has a local peak of 16 at 1.9 eV. It is already over 1 at 0.3 eV, the lowest energy that is looked at, so no onset is given.", "At 633 nm, by axis, ε is 7.8 + 10i at 49° from a, 8.9 + 23i at 28° from c and 11 + 14i along b. Depending on the polarisation, the reflectance runs from 37 to 52%, a contrast of 15 points.", "The absorption of a small sphere of it in water has no strong, clear peak between 0.5 and 5 eV, but rises to 62 μm² per μm³ by 5 eV. The sphere's plasmon needs ε₁ near −3.5 and a small ε₂.", "From 3.51 eV to 6.09 eV, ε₁ is negative for one polarisation and positive for another, and that is the widest of several such stretches. But to count as hyperbolic it has to be larger in size than ε₂ in both, and no such range is 0.05 eV wide. Within that stretch it comes nearest at 5.02 eV, where ε is −1.6 + 6.6i at 17° from c and 2.2 + 8.9i at 38° from a."]}, "run_times": {"this_property": ["r²SCAN+rVV10 single point with independent-particle optics (10 atoms, 180 k-points, 181 bands, k·p interpolation between the k-points): 67 s on 16 vCPUs (AMD EPYC)."]}}